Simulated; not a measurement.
{"subject": "Diffusion of one Cu adatom on Mo(100)", "series": ["Adatoms on Mo(100), in which the adatom changes", "Cu adatoms on metals' bcc (100) faces, in which the substrate's metal changes"], "substrate": "The cell has Mo₉₆ and one adatom, in 12.52 × 12.52 Å at 90°, and is 23.3 Å high. It was cut from the bcc crystal (a = 3.130 Å in PBEsol), and its lowest 32 atoms are held. The clean slab was relaxed in each semilocal method, also from one random shake, which found nothing lower by over 0.02 eV. No other reconstruction was tried, whatever the real face does.", "method": {"PBEsol": "Plane-wave PAW in the DFT code, with a cutoff of 420 eV (the middle of a smooth one), 3 × 3 k-points centred on Γ, Gaussian smearing of 0.15 eV extrapolated to zero, and a dipole correction. Sites and saddles were run without spin, unless a test of each found a lower magnetic state. Each site and saddle is converged to 0.03 eV/Å on DFT's own forces, and each saddle's DFT curvature along its path is negative or nearly zero, unless a doubt says otherwise. Forces had an SCF tolerance of 1e-6 eV an atom, which is looser than the default. Each energy had the default, and the program's search for lower electronic states. In a magnetic slab that search keeps the order of the slab's moments.", "r²SCAN+rVV10": "Converged in the same way at its own lattice constant (+0.4%), with a cutoff of 450 eV. Its points began at PBEsol's, and it had no search of its own for other sites or paths.", "RPBE": "Converged in the same way at its own lattice constant (+1.4%), with a cutoff of 420 eV. Its points began at PBEsol's, and it had no search of its own for other sites or paths.", "search": "The learned potential PET-MAD-S v1.6.0, corrected to this case's 37 PBEsol points, proposed the structures. From 9 unlike places it found 1 site and traced 2 paths between sites, and 3 exchanges with one surface atom, of which DFT followed the lowest if it came within about 0.6 eV of the hops. Every energy here is DFT's, but which sites a saddle joins, and the stability of each point in other directions, rest on that corrected potential.", "left_out": "The energies have no zero-point or thermal part, and no spin–orbit coupling. The cell is neutral, and the surface has no defects but those named."}, "known_errors": ["Against 87 measured barriers on flat faces, mostly of metals, r²SCAN+rVV10's median error is 26% (0.08 eV), more often too high than too low, which misses our mark of 20%. Between cases that share an adatom or a substrate and differ by over 0.1 eV, it has the right order in 169 of 186 pairs, with a mean error of 47% of the mean difference. The measurements have errors too, and those of different laboratories sometimes differ severalfold. On the 67 that all three have, the median errors are 25% in r²SCAN+rVV10, 26% in PBEsol and 19% in RPBE.", "Against 26 measured adsorption energies of metal atoms, nearly all on metals, r²SCAN+rVV10's median error is 26% (0.53 eV; always guessing the measured median gives 15%), and it binds too strongly in 21. That misses our mark of 10%.", "A harder search from other starts, begun on another potential, was made for 24 random cases of this sort. It changed none of 31 barriers by over 0.03 eV, and 2 more had a value in only one of the searches. Rearranged structures are only met by chance, and it met one over 0.1 eV below the usual search's lowest in 1 of those cases. In one its lowest site was 1.6 eV (20%) higher.", "In 15 random cases on flat metals, two more layers with a finer k-mesh and more vacuum changed barriers by a mean of 0.01 eV (2% of their mean size) and at most 0.03 eV, and adsorption energies by a mean of 0.04 eV (1% or less of their mean size) and at most 0.14 eV. In 1 case the larger cell gave no barrier. In one more the two cells' lowest sites were unlike structures, 2.8 eV apart.", "In 11 random cases on flat metals, a wider cell changed barriers by a mean of 0.01 eV (3% of their mean size) and at most 0.07 eV, and adsorption energies by a mean of 0.04 eV (1% of their mean size) and at most 0.11 eV. In one more the two cells' lowest sites were unlike structures, 1.1 eV apart."], "meanings": "An adsorption energy is from the clean slab and the free atom, and is negative where the atom binds. A barrier for hopping is the highest saddle on the lowest route that was found from the adatom's lowest site to a copy of it, less that site's energy. A structure counts as rearranged, and not as a site, if an atom of the slab has left its place, or if the adatom lies over 2 Å below where it would touch the slab from above (by covalent radii). In an exchange the adatom takes a surface atom's place, and that atom becomes the adatom. Its barrier also counts from the lowest site.", "doubts": ["Some of these results are doubtful; see the notes after them."], "energies_eV": {"barrier for hopping, in the easiest direction": {"PBEsol": 0.827, "r²SCAN+rVV10": 0.767, "RPBE": 0.587}, "barrier for hopping, in any other direction": {"PBEsol": 0.881, "r²SCAN+rVV10": 0.798, "RPBE": 0.587}, "barrier for exchange with a surface atom": {"PBEsol": 1.125, "r²SCAN+rVV10": 1.257, "RPBE": 1.094}, "adsorption energy": {"PBEsol": -4.173, "r²SCAN+rVV10": -4.122, "RPBE": -3.197}}, "agreement_between_methods": ["The barrier for hopping spans 0.240 eV among these 3 methods, or 33% of their mean size.", "The adsorption energy spans 0.976 eV among these 3 methods, or 25% of their mean size.", "Of the easiest hop and exchange, the easiest hop is lower in PBEsol, r²SCAN+rVV10 and RPBE.", "They agree on the sign of each energy that more than one of them gives."], "rates_per_second": {"about": "At 25, 100, 250 and 400 °C, for crossing one copy of that saddle from the site that its barrier counts from, by transition-state theory with no tunnelling or recrossing. Every method takes PBEsol's prefactors, which treat the adatom alone, on a held slab, as a quantum harmonic oscillator. The prefactors haven't been checked against measurements, and an error of 0.1 eV in a barrier changes a rate 49-fold at 25 °C and 5.6-fold at 400 °C.", "hopping, in the easiest direction": {"prefactor": "4.3e12, 4.2e12, 4.2e12, 4.2e12 (from vibrations of 3.8, 3.9 and 4.9 THz at the site, and 3.9 and 4.5 THz across the saddle)", "PBEsol": "4.5e-2, 2.9e1, 4.5e4, 2.7e6", "r²SCAN+rVV10": "4.6e-1, 1.8e2, 1.7e5, 7.6e6", "RPBE": "5.1e2, 5.0e4, 9.3e6, 1.7e8", "fastest_over_slowest": "1.1e4, 1.7e3, 2.1e2, 63"}, "hopping, in any other direction": {"prefactor": "4.8e12, 4.8e12, 4.7e12, 4.7e12 (from vibrations of 3.8, 3.9 and 4.9 THz at the site, and 2.9 and 5.4 THz across the saddle)", "PBEsol": "6.1e-3, 6.0e0, 1.5e4, 1.2e6", "r²SCAN+rVV10": "1.6e-1, 7.9e1, 9.7e4, 5.0e6", "RPBE": "5.7e2, 5.6e4, 1.0e7, 1.9e8", "fastest_over_slowest": "9.3e4, 9.3e3, 6.8e2, 1.6e2"}, "exchange with a surface atom": {"prefactor": "4.3e12, 4.2e12, 4.2e12, 4.2e12 (assumed to be that for hopping in the easiest direction, so these rates may be tenfold off or more)", "PBEsol": "4.1e-7, 2.7e-3, 6.1e1, 1.6e4", "r²SCAN+rVV10": "2.4e-9, 4.4e-5, 3.3e0, 1.6e3", "RPBE": "1.4e-6, 7.1e-3, 1.2e2, 2.7e4", "fastest_over_slowest": "5.7e2, 1.6e2, 37, 17"}}, "routes_in_PBEsol": {"barrier for hopping, in the easiest direction": "On the corrected potential the route has 2 moves, of 3.0 and 3.0 Å, and advances by (-3.1, 3.1) Å.", "barrier for hopping, in any other direction": "On the corrected potential the route has 2 moves, of 3.3 and 3.0 Å, and advances by (-3.1, -3.1) Å.", "barrier for exchange with a surface atom": "On the corrected potential the Mo atom that is pushed out ends 4.8 Å from where the adatom was."}, "sites_and_saddles_in_PBEsol": {"lowest site": {"place": "a fourfold hollow", "nearest_neighbours_A": "1 Mo at 2.59, 1 Mo at 2.60, 2 Mo at 2.61, 1 Mo at 2.63", "height_over_the_clean_slab's_outermost_atom_A": 1.18, "most_displaced_atom_of_the_slab": "Mo, by 0.22 Å", "adatom's_Bader_charge_e": -0.48, "adatom's_Hirshfeld_moment_muB": 0.0, "change_in_the_work_function_eV": 0.11, "atoms_around_the_adatom_A": "Cu 0.00 0.00 0.00; Mo -0.08 -0.09 -2.59; Mo 1.55 -1.73 -1.18; Mo -1.73 1.55 -1.18; Mo 1.66 1.65 -1.15; Mo -1.66 -1.66 -1.19; Mo -0.09 3.03 -2.61; Mo 3.04 -0.09 -2.61; Mo -3.19 -0.08 -2.56; Mo -0.08 -3.19 -2.56"}, "saddle of the hop in the easiest direction": {"energy_over_the_lowest_site_eV": 0.827, "place": "a bridge", "nearest_neighbours_A": "2 Mo at 2.49", "height_over_the_clean_slab's_outermost_atom_A": 1.75, "most_displaced_atom_of_the_slab": "Mo, by 0.11 Å", "adatom's_Bader_charge_e": -0.28, "adatom's_Hirshfeld_moment_muB": 0.0, "change_in_the_work_function_eV": 0.03, "adatom's_rough_share_of_the_motion_along_the_path": 0.97, "atoms_around_the_adatom_A": "Cu 0.00 0.00 0.00; Mo -0.10 -1.77 -1.75; Mo 0.10 1.77 -1.74; Mo -1.55 0.01 -3.20; Mo 1.55 -0.01 -3.20; Mo -2.88 -1.41 -1.71; Mo 2.88 1.41 -1.71; Mo -3.21 1.40 -1.75; Mo 3.21 -1.40 -1.75"}, "saddle of the hop in another direction": {"energy_over_the_lowest_site_eV": 0.881, "place": "a bridge", "nearest_neighbours_A": "2 Mo at 2.49", "height_over_the_clean_slab's_outermost_atom_A": 2.12, "most_displaced_atom_of_the_slab": "Mo, by 0.18 Å", "adatom's_Bader_charge_e": -0.28, "adatom's_Hirshfeld_moment_muB": 0.0, "change_in_the_work_function_eV": -0.08, "adatom's_rough_share_of_the_motion_along_the_path": 0.98, "atoms_around_the_adatom_A": "Cu 0.00 0.00 0.00; Mo -0.15 1.38 -2.07; Mo 0.15 -1.38 -2.07; Mo -1.59 -0.02 -3.56; Mo 1.59 0.02 -3.56; Mo -2.90 1.74 -2.08; Mo 2.90 -1.75 -2.08; Mo 3.16 1.59 -2.15; Mo -3.16 -1.60 -2.15"}, "saddle of the exchange": {"energy_over_the_lowest_site_eV": 1.125, "nearest_neighbours_A": "1 Mo at 2.47, 1 Mo at 2.51, 2 Mo at 2.68", "height_over_the_clean_slab's_outermost_atom_A": 0.62, "most_displaced_atom_of_the_slab": "Mo, by 1.85 Å, with its neighbours 1 Mo at 2.34, 1 Cu at 2.51, 2 Mo at 2.56 Å", "adatom's_Bader_charge_e": -0.39, "adatom's_Hirshfeld_moment_muB": 0.0, "change_in_the_work_function_eV": 0.05, "adatom's_rough_share_of_the_motion_along_the_path": 0.55, "atoms_around_the_adatom_A": "Cu 0.00 0.00 0.00; Mo 0.92 0.92 -2.10; Mo -1.78 -1.77 0.04; Mo 2.51 -0.71 -0.65; Mo -0.71 2.51 -0.65; Mo 0.82 -2.22 -1.95; Mo -2.22 0.82 -1.95; Mo 2.37 2.37 -0.65; Mo -0.69 -0.69 -3.62; Mo -2.32 -2.31 -2.18; Mo -0.59 -3.96 -0.55; Mo -3.97 -0.59 -0.55"}, "end of the exchange": {"nearest_neighbours_A": "1 Mo at 2.64, 3 Mo at 2.67, 1 Mo at 2.74, 2 Mo at 3.00, 3 Mo at 3.03", "height_over_the_clean_slab's_outermost_atom_A": 0.04, "most_displaced_atom_of_the_slab": "Mo, by 2.97 Å, with its neighbours 1 Mo at 2.37, 2 Mo at 2.47 Å", "place": "in the place of the atom that it pushed out", "adatom's_Bader_charge_e": -0.33, "adatom's_Hirshfeld_moment_muB": 0.0, "change_in_the_work_function_eV": -0.22, "atoms_around_the_adatom_A": "Cu 0.00 0.00 0.00; Mo -1.52 -1.52 -1.53; Mo 1.63 -1.53 -1.45; Mo -1.53 1.63 -1.45; Mo 1.59 1.59 -1.43; Mo -1.69 -1.69 1.35; Mo -0.09 -2.99 -0.01; Mo -3.00 -0.09 -0.01; Mo 0.03 0.03 -3.03; Mo 3.03 0.03 -0.07; Mo 0.04 3.03 -0.07"}}, "clean_surface": {"work_function_eV": {"PBEsol": 4.1, "r²SCAN+rVV10": 4.1, "RPBE": 3.81}, "top_layer's_d_band_centre_from_the_Fermi_level_eV": {"PBEsol": {"Mo": -0.02}}, "largest_Hirshfeld_moment_of_an_atom_muB": {"PBEsol": 0.0, "r²SCAN+rVV10": 0.69, "RPBE": 0.0}}, "free_atom": {"moment_muB": {"PBEsol": 1.0, "r²SCAN+rVV10": 1.0, "RPBE": 1.0}}, "notes_on_the_results": {"doubts": ["At the saddle of the exchange an atom far from the adatom has moved by 0.4 Å, so its energy probably depends on the cell's size.", "The clean slab is magnetic in r²SCAN+rVV10 (up to 0.69 μB on an atom), but not in PBEsol and RPBE. That magnetism may be an error of the functional, which its values then carry."]}, "run_times": ["r²SCAN+rVV10 relaxation of a bulk metal in the DFT code (1 atoms): 9 s on 8 vCPUs (AMD EPYC).", "r²SCAN+rVV10 relaxation of a clean slab (96 atoms): 3,451 s on 16 vCPUs (AMD EPYC).", "PBEsol relaxation of a bulk metal in the DFT code (1 atoms): 7 s on 8 vCPUs (AMD EPYC).", "PBEsol relaxation of a clean slab, 2 runs (96 atoms): 278 to 531 s each on 16 vCPUs (AMD EPYC).", "search for sites and paths on the learned potential PET-MAD-S v1.6.0 (97 atoms): 282 s on 8 vCPUs (AMD EPYC).", "PBEsol single points that steer the search in the DFT code, 4 runs (97 atoms): 105 to 283 s each on 16 vCPUs (AMD EPYC, Intel Xeon).", "search for sites and paths on the learned potential PET-MAD-S v1.6.0, corrected to the DFT points so far, 3 runs (97 atoms): 309 to 569 s each on 8 vCPUs (AMD EPYC, Intel Xeon).", "PBEsol points that settle a minimum, and its search for lower states, in the DFT code, 2 runs (97 atoms): 873 to 969 s each on 16 vCPUs (Intel Xeon).", "PBEsol points that settle a saddle, and its search for lower states, in the DFT code, 3 runs (97 atoms): 519 to 882 s each on 16 vCPUs (AMD EPYC, Intel Xeon).", "PBEsol single point of a clean slab, with the search for lower states, in the DFT code (96 atoms): 424 s on 16 vCPUs (AMD EPYC).", "PBEsol states of a free atom in the DFT code (1 atoms): 11 s on 8 vCPUs (AMD EPYC).", "PBEsol single points for the adatom's vibrations in the DFT code, 3 runs (97 atoms): 262 to 708 s each on 16 vCPUs (AMD EPYC, Intel Xeon).", "r²SCAN+rVV10 single point of a clean slab, with the search for lower states, in the DFT code (96 atoms): 1,305 s on 16 vCPUs (AMD EPYC).", "r²SCAN+rVV10 states of a free atom in the DFT code (1 atoms): 31 s on 8 vCPUs (AMD EPYC).", "r²SCAN+rVV10 points that settle a minimum, and its search for lower states, in the DFT code (97 atoms): 870 s on 32 vCPUs (AMD EPYC).", "r²SCAN+rVV10 points that settle a saddle, and its search for lower states, in the DFT code, 3 runs (97 atoms): 805 to 1,625 s each on 32 vCPUs (AMD EPYC, Intel Xeon).", "RPBE relaxation of a bulk metal in the DFT code (1 atoms): 7 s on 8 vCPUs (AMD EPYC).", "RPBE relaxation of a clean slab, 2 runs (96 atoms): 254 to 824 s each on 16 vCPUs (AMD EPYC).", "RPBE single point of a clean slab, with the search for lower states, in the DFT code (96 atoms): 613 s on 16 vCPUs (AMD EPYC).", "RPBE states of a free atom in the DFT code (1 atoms): 11 s on 8 vCPUs (AMD EPYC).", "RPBE points that settle a minimum, and its search for lower states, in the DFT code (97 atoms): 784 s on 16 vCPUs (AMD EPYC).", "RPBE points that settle a saddle, and its search for lower states, in the DFT code, 3 runs (97 atoms): 663 to 716 s each on 16 vCPUs (AMD EPYC)."]}